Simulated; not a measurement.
{"formula": "CaTiTeO6", "space_group": "P312", "property": "point defect", "of": {"defect": "Cr on Ti's site"}, "method": {"name": "DD-RSH-CAM supercell at one k-point, with the atoms held where r²SCAN left them after a search in PBEsol, and corrected for its size", "program": "VASP 6.6.1, with our DFT code for the band gap and the permittivities, and pydefect 0.10.1 for the correction", "known_error": "Only four levels of V to Ni in semiconductors were checked, which were 0.5 eV from measured ones on average and up to 1.2."}, "notes": ["Charges from +2 to −2 were calculated, in a supercell of 72 atoms whose images lie 10.0 Å apart. There, at one mean-value k-point, away from Γ, VASP relaxed 24 defect structures with PBEsol, and then, with r²SCAN, the best at each charge that the defect held. A relaxation stops, often at its first step in the second functional, once it is predicted to gain under 4 meV more in the first or 8 meV in the second, and that gain is counted. One that runs out of steps may have up to 50 meV left. The size correction (after Kumagai and Oba) uses a static permittivity of 9.3 to 15.8 by axis.", "Where Cr has a partly filled d or f shell, its levels are less sure, since its structures and spins come from semilocal functionals, and a hybrid too can misplace such a shell.", "Only the nearest neighbours are listed, so longer bonds may be left out.", "The remaining notes are on the crystal's structure and ground state.", "In a wide-gap oxide of Ti, V, Nb, Ta, Mo or W, the gap in r²SCAN is typically 0 to 15% below the measured edge of absorption, by our tests."], "caution": "Some of these results are doubtful; see the notes after them.", "values": {"host_band_gap_eV": 6.01, "stable_charges": [1, 0, -1, -2], "transition_levels": [{"charges": "+1/0", "above_valence_band_eV": 0.97, "below_conduction_band_eV": 5.04}, {"charges": "0/-1", "above_valence_band_eV": 2.59, "below_conduction_band_eV": 3.42}, {"charges": "-1/-2", "above_valence_band_eV": 5.17, "below_conduction_band_eV": 0.84}]}, "structure": {"cell": {"a": 5.16, "c": 5.007}, "sites": [["Ca", "1a", 0, 0, 0], ["Ti", "1d", "1/3", "2/3", 0.5], ["Te", "1f", "2/3", "1/3", 0.5], ["O", "6l", 0.3758, 0.0061, 0.7131]], "relaxed_in": "r²SCAN", "starting_structure": "a calculated one, made by putting other elements into a structure from the Materials Project or the Crystallography Open Database and relaxing it with the learned potential PET-OMat"}, "ground_state": {"method": "r²SCAN", "program": "our DFT code", "energy_above_hull_meV_per_atom": 0, "magnetic_order": "none"}, "notes_on_the_results": {"notes": ["VASP then ran DD-RSH-CAM on five of the defect's structures and on the perfect cell, with the atoms held. Those are the states that were stable in r²SCAN or might become so, with any other spin that lay lowest in PBEsol but that neither of the two could hold, and the hybrid hasn't tested any other charge. The valence-band top is the perfect cell's highest level, moved by r²SCAN's step from its k-point to the true top, and the gap of 6.0 eV is DD-RSH-CAM's by our DFT code. These values leave out spin–orbit coupling, which hardly changes the ground state's gap. DD-RSH-CAM's share of exact exchange falls from 100% at short range to 26% at long range, which is the inverse of the crystal's electronic permittivity, and is half way between at 0.3 Å. Where a band edge is made of d levels whose shell isn't full, DD-RSH-CAM's gap can be far too wide: by 1 to 3 eV in the monoxides from MnO to NiO (Liu et al., 2020, J. Phys.: Condens. Matter 32, 015502). In our tests it is 0.7 eV too wide in TiO₂, whose shell is empty, and in LiCoO₂, whose cobalt has no moment, it is 6.5 eV where HSE06 gives 4.2.", "As the Fermi level rises through the gap, the defect's charge goes from +1 to 0, then −1, then −2. (+1/0) lies 0.97 eV above the valence-band top and 5.04 eV below the conduction-band bottom. (0/−1) lies 2.59 eV above the valence-band top and 3.42 eV below the conduction-band bottom. (−1/−2) lies 5.17 eV above the valence-band top and 0.84 eV below the conduction-band bottom.", "Counting from the valence-band top, the study from r²SCAN's energies, in HSE06's gap of 4.3 eV, has (+2/+1) at 0.69 eV; (+1/0) at 1.55 eV; (0/−1) at 2.73 eV. That puts (+2/+1) 3.60 eV, (+1/0) 2.74 eV and (0/−1) 1.57 eV below HSE06's conduction-band bottom.", "At a charge of +1, with one unpaired electron and 75% of the atoms' spin on one Cr, it has 6 O at 1.86 to 1.89 Å, where Ti had 6 O at 1.97 Å. At a charge of 0, with two unpaired electrons and 89% of the atoms' spin on one Cr, it has 6 O at 1.84 to 1.99 Å, where Ti had 6 O at 1.97 Å. At a charge of −1, with three unpaired electrons and 97% of the atoms' spin on one Cr, it has 6 O at 1.98 Å, where Ti had 6 O at 1.97 Å. At a charge of −2, with four unpaired electrons and 72% of the atoms' spin on one Cr, it has 6 O at 1.96 Å, where Ti had 6 O at 1.97 Å.", "At a charge of −2, DD-RSH-CAM leaves a force of 2.2 eV/Å, net of any in the perfect cell, on an atom, so that state might gain up to some tenths of an eV by relaxing."]}, "run_times": {"this_property": ["Our DFT code, r²SCAN DFPT permittivity and Born charges with their ground state (9 atoms, 96 k-points, further k-points of its own for the field's response): 14 s on 4 vCPUs (AMD EPYC).", "Our DFT code, RPA@r²SCAN dielectric matrix at one q-point with its ground state (9 atoms, 2×2×2 k-mesh, 1,036 empty bands, 150 eV screening cutoff): 10 s on 16 vCPUs (AMD EPYC).", "Our DFT code, DD-RSH-CAM single point (9 atoms, 4×4×4 k-mesh): 18 s on 16 vCPUs (AMD EPYC).", "Our DFT code, DD-RSH-CAM's screened stand-in single point with band energies (9 atoms, 4×4×4 k-mesh, bands at 2 k-points): 27 s on 16 vCPUs (AMD EPYC).", "Our DFT code, r²SCAN single point (9 atoms, 96 k-points): 6 s on 4 vCPUs (AMD EPYC).", "Our DFT code, HSE06 single point with band energies (9 atoms, 4×4×4 k-mesh, bands at 2 k-points): 20 s on 16 vCPUs (AMD EPYC).", "Our DFT code, r²SCAN single point with band energies (9 atoms, 6×6×6 k-mesh, bands at 4 k-points): 8 s on 4 vCPUs (AMD EPYC).", "Our DFT code, r²SCAN DFPT Γ-point phonons, permittivity and Born charges with their ground state (9 atoms, 96 k-points, further k-points of its own for the field's response): 18 s on 16 vCPUs (AMD EPYC).", "pydefect, finite-size charge corrections, 27 runs: 2 to 4 s each on 4 vCPUs, summing to 63 s.", "Its runs, timed or not, include those on the perfect crystal, and the semilocal search for the defect's structures."]}}